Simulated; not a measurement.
{"material": "amorphous Ta₀.₇Pr₀.₃O₂.₂ on GaN", "family": "amorphous insulators on GaN and silicon carbide", "design": {"channel": "GaN", "host": "Ta", "guest": "Pr", "share": 0.3, "nitrogen": 0}, "what": "one periodic stack of amorphous Ta₀.₇Pr₀.₃O₂.₂ and GaN(0001), with two interfaces", "formula": "Ga120Pr9Ta21H18N120O75", "method": "Quenched from the melt with the learned potential PET-MAD, and partly relaxed in r²SCAN (our DFT code) with the channel's inner planes held. The barriers use this stack's line-up, HSE06 edges for the channel, and dielectric-dependent PBE0 edges for the vibrating glass. The channel is two mirrored halves, whose backs are capped with hydrogen and face each other across a gap.", "check_against_measurements": {"summary": "Barriers for holes were compared with 18 photoemission values from three groups, mostly of simple oxides on GaN. A change of insulator within one group's values was 0.63 eV off, against 1.03 eV for predicting no change, but among the metal oxides alone it was hardly better than predicting no change. Barriers for electrons failed the same check (1.6 eV off, no better than no change), and oxynitrides, the interface's own dipole and the other properties are unchecked.", "properties": {"barrier for holes": {"bar": "missed, with an error in a change of 0.63 eV, where 0.5 was allowed and predicting no change gives 1.03", "least_change_taken_as_resolved": "0.65 eV"}}, "failed": {"barrier for electrons": "an error in a change of 1.63 eV, against a bar of 0.50 and 1.60 for predicting no change"}}, "known_limit": "Against 12 measured cases on GaN and SiC, ten of this method's conduction edges were within about 0.8 eV, as often high as low. MgO's was about 3 eV too low, and that of an oxide of Al and Ti 1.5 eV too high. So a change in the barrier for electrons between insulators was no better than predicting none. Where our DFT code holds a lanthanide's 4f shell in the core, it uses pslibrary's PAW files with an added f projector. That projector was set by agreement with VASP, so a repeat in VASP isn't wholly independent.", "caveats": ["The learned potential treated Pr as La. DFT has Pr with its 4f shell in the core, so the edges leave out any 4f levels.", "By our own rule, a cell is partly crystallised if its cations' strongest Bragg peak is over half a perfect crystal's. Glassy ones have 0.15 to 0.4 of it, and some lie between.", "The hybrid's gaps of these glasses can miss those of real films by about 2 eV either way. Silica's is 9.9 eV against a measured 8.9 (Afanas'ev and Stesmans, 2000), and MgO's barriers on GaN are 2.3 eV for holes and 0.1 for electrons, against a measured 1.2 and 2.8 (Supardan and colleagues, 2019)."], "against_photoemission": "This very pair wasn't compared. In the check's Ta₂O₅ on GaN, the insulator's conduction edge over the channel's valence edge is 0.78 eV above one group's measured value, and the barrier for holes is 0.44 eV above one group's measured value. This design may miss by another amount.", "quench_ps": 13.8, "partly_crystallised": false, "strongest_bragg_peak_of_the_cations": 0.276, "barriers_ev": {"electrons": 1.562, "holes": 0.932}, "r2scan_gap_at_one_k_point_ev": 2.359, "largest_force_left_ev_angstrom": 0.324, "structure_from_learned_potential": {"lattice_angstrom": [[9.567, 5.524, 0.0], [-9.567, 5.524, 0.0], [0.0, 0.0, 45.722]], "sites_fractional": [["Ga", 0.0002, 0.5021, 0.6121], ["Ga", 0.1674, 0.8389, 0.6151], ["Ga", 0.0006, 0.0012, 0.6169], ["Ga", 0.1712, 0.344, 0.615], ["Ga", 0.3383, 0.6727, 0.6127], ["Ga", 0.3326, 0.168, 0.6112], ["Ga", 0.5037, 0.497, 0.6133], ["Ga", 0.6658, 0.8372, 0.6135], ["Ga", 0.4984, 0.0025, 0.6117], ["Ga", 0.6649, 0.3309, 0.6106], ["Ga", 0.8355, 0.6705, 0.614], ["Ga", 0.8354, 0.1664, 0.6113], ["N", 0.1678, 0.671, 0.6009], ["N", 0.331, 0.9996, 0.5984], ["N", 0.1638, 0.1715, 0.6013], ["N", 0.3391, 0.5044, 0.6001], ["N", 0.5012, 0.8374, 0.5983], ["N", 0.5, 0.3317, 0.5976], ["N", 0.6676, 0.6693, 0.6008], ["N", 0.8365, 0.9996, 0.6], ["N", 0.6676, 0.1653, 0.5983], ["N", 0.8325, 0.5027, 0.5994], ["N", 0.0017, 0.8375, 0.6003], ["N", 0.0035, 0.3367, 0.599], ["Ga", 0.1672, 0.6681, 0.5572], ["Ga", 0.3326, 0.9993, 0.5563], ["Ga", 0.1651, 0.167, 0.5577], ["Ga", 0.3339, 0.5001, 0.5571], ["Ga", 0.5004, 0.8338, 0.5563], ["Ga", 0.4997, 0.3331, 0.5558], ["Ga", 0.6669, 0.6671, 0.5573], ["Ga", 0.8344, 0.9994, 0.5571], ["Ga", 0.6665, 0.166, 0.556], ["Ga", 0.8334, 0.501, 0.5566], ["Ga", 0.0007, 0.8346, 0.5575], ["Ga", 0.0012, 0.3339, 0.5566], ["N", 0.0, 0.5, 0.5429], ["N", 0.1667, 0.8333, 0.5429], ["N", 0.0, 0.0, 0.5429], ["N", 0.1667, 0.3333, 0.5429], ["N", 0.3333, 0.6667, 0.5429], ["N", 0.3333, 0.1667, 0.5429], ["N", 0.5, 0.5, 0.5429], ["N", 0.6667, 0.8333, 0.5429], ["N", 0.5, 0.0, 0.5429], ["N", 0.6667, 0.3333, 0.5429], ["N", 0.8333, 0.6667, 0.5429], ["N", 0.8333, 0.1667, 0.5429], ["Ga", 0.0, 0.5, 0.5], ["Ga", 0.1667, 0.8333, 0.5], ["Ga", 0.0, 0.0, 0.5], ["Ga", 0.1667, 0.3333, 0.5], ["Ga", 0.3333, 0.6667, 0.5], ["Ga", 0.3333, 0.1667, 0.5], ["Ga", 0.5, 0.5, 0.5], ["Ga", 0.6667, 0.8333, 0.5], ["Ga", 0.5, 0.0, 0.5], ["Ga", 0.6667, 0.3333, 0.5], ["Ga", 0.8333, 0.6667, 0.5], ["Ga", 0.8333, 0.1667, 0.5], ["N", 0.1667, 0.6667, 0.486], ["N", 0.3333, 1.0, 0.486], ["N", 0.1667, 0.1667, 0.486], ["N", 0.3333, 0.5, 0.486], ["N", 0.5, 0.8333, 0.486], ["N", 0.5, 0.3333, 0.486], ["N", 0.6667, 0.6667, 0.486], ["N", 0.8333, 1.0, 0.486], ["N", 0.6667, 0.1667, 0.486], ["N", 0.8333, 0.5, 0.486], ["N", 0.0, 0.8333, 0.486], ["N", 1.0, 0.3333, 0.486], ["Ga", 0.1667, 0.6667, 0.4432], ["Ga", 0.3333, 1.0, 0.4432], ["Ga", 0.1667, 0.1667, 0.4432], ["Ga", 0.3333, 0.5, 0.4432], ["Ga", 0.5, 0.8333, 0.4432], ["Ga", 0.5, 0.3333, 0.4432], ["Ga", 0.6667, 0.6667, 0.4432], ["Ga", 0.8333, 1.0, 0.4432], ["Ga", 0.6667, 0.1667, 0.4432], ["Ga", 0.8333, 0.5, 0.4432], ["Ga", 0.0, 0.8333, 0.4432], ["Ga", 1.0, 0.3333, 0.4432], ["N", 0.0, 0.5, 0.4292], ["N", 0.1667, 0.8333, 0.4292], ["N", 0.0, 0.0, 0.4292], ["N", 0.1667, 0.3333, 0.4292], ["N", 0.3333, 0.6667, 0.4292], ["N", 0.3333, 0.1667, 0.4292], ["N", 0.5, 0.5, 0.4292], ["N", 0.6667, 0.8333, 0.4292], ["N", 0.5, 0.0, 0.4292], ["N", 0.6667, 0.3333, 0.4292], ["N", 0.8333, 0.6667, 0.4292], ["N", 0.8333, 0.1667, 0.4292], ["Ga", 0.0, 0.5, 0.3864], ["Ga", 0.1667, 0.8333, 0.3864], ["Ga", 0.0, 0.0, 0.3864], ["Ga", 0.1667, 0.3333, 0.3864], ["Ga", 0.3333, 0.6667, 0.3864], ["Ga", 0.3333, 0.1667, 0.3864], ["Ga", 0.5, 0.5, 0.3864], ["Ga", 0.6667, 0.8333, 0.3864], ["Ga", 0.5, 0.0, 0.3864], ["Ga", 0.6667, 0.3333, 0.3864], ["Ga", 0.8333, 0.6667, 0.3864], ["Ga", 0.8333, 0.1667, 0.3864], ["N", 0.1667, 0.6667, 0.3724], ["N", 0.3333, 1.0, 0.3724], ["N", 0.1667, 0.1667, 0.3724], ["N", 0.3333, 0.5, 0.3724], ["N", 0.5, 0.8333, 0.3724], ["N", 0.5, 0.3333, 0.3724], ["N", 0.6667, 0.6667, 0.3724], ["N", 0.8333, 1.0, 0.3724], ["N", 0.6667, 0.1667, 0.3724], ["N", 0.8333, 0.5, 0.3724], ["N", 0.0, 0.8333, 0.3724], ["N", 1.0, 0.3333, 0.3724], ["H", 0.3333, 1.0, 0.3501], ["H", 0.1667, 0.1667, 0.3501], ["H", 0.3333, 0.5, 0.3501], ["H", 0.5, 0.8333, 0.3501], ["H", 0.6667, 0.6667, 0.3501], ["H", 0.6667, 0.1667, 0.3501], ["H", 0.8333, 0.5, 0.3501], ["H", 0.0, 0.8333, 0.3501], ["H", 1.0, 0.3333, 0.3501], ["Ga", 0.9982, 0.5019, 0.0003], ["Ga", 0.1649, 0.8339, 0.0001], ["Ga", 0.0001, 0.0013, 0.0012], ["Ga", 0.1625, 0.3353, 0.9997], ["Ga", 0.3339, 0.669, 0.0013], ["Ga", 0.3317, 0.1706, 0.0029], ["Ga", 0.5043, 0.5029, 0.9983], ["Ga", 0.6663, 0.8367, 0.0016], ["Ga", 0.4996, 0.0042, 0.9994], ["Ga", 0.6649, 0.3343, 0.0007], ["Ga", 0.8334, 0.6672, 0.9994], ["Ga", 0.8319, 0.1685, 0.0021], ["N", 0.1672, 0.6682, 0.0143], ["N", 0.3308, 0.0005, 0.014], ["N", 0.1639, 0.1702, 0.0141], ["N", 0.3359, 0.5009, 0.0128], ["N", 0.4987, 0.8371, 0.0137], ["N", 0.5001, 0.3378, 0.0147], ["N", 0.6679, 0.6695, 0.0135], ["N", 0.8334, 0.0011, 0.0153], ["N", 0.6644, 0.1683, 0.0144], ["N", 0.8319, 0.5007, 0.0141], ["N", 0.998, 0.8337, 0.014], ["N", 0.998, 0.3361, 0.0147], ["Ga", 0.1666, 0.6668, 0.0569], ["Ga", 0.333, 0.9994, 0.0568], ["Ga", 0.1659, 0.1673, 0.057], ["Ga", 0.3343, 0.4998, 0.0562], ["Ga", 0.4999, 0.8342, 0.0569], ["Ga", 0.5007, 0.3348, 0.0571], ["Ga", 0.667, 0.6665, 0.0565], ["Ga", 0.8335, 0.0, 0.0574], ["Ga", 0.6662, 0.1669, 0.057], ["Ga", 0.8333, 0.5001, 0.0568], ["Ga", 0.9995, 0.833, 0.0568], ["Ga", 0.0, 0.334, 0.057], ["N", 0.0, 0.5, 0.0708], ["N", 0.1667, 0.8333, 0.0708], ["N", 0.0, 0.0, 0.0708], ["N", 0.1667, 0.3333, 0.0708], ["N", 0.3333, 0.6667, 0.0708], ["N", 0.3333, 0.1667, 0.0708], ["N", 0.5, 0.5, 0.0708], ["N", 0.6667, 0.8333, 0.0708], ["N", 0.5, 0.0, 0.0708], ["N", 0.6667, 0.3333, 0.0708], ["N", 0.8333, 0.6667, 0.0708], ["N", 0.8333, 0.1667, 0.0708], ["Ga", 0.0, 0.5, 0.1136], ["Ga", 0.1667, 0.8333, 0.1136], ["Ga", 0.0, 0.0, 0.1136], ["Ga", 0.1667, 0.3333, 0.1136], ["Ga", 0.3333, 0.6667, 0.1136], ["Ga", 0.3333, 0.1667, 0.1136], ["Ga", 0.5, 0.5, 0.1136], ["Ga", 0.6667, 0.8333, 0.1136], ["Ga", 0.5, 0.0, 0.1136], ["Ga", 0.6667, 0.3333, 0.1136], ["Ga", 0.8333, 0.6667, 0.1136], ["Ga", 0.8333, 0.1667, 0.1136], ["N", 0.1667, 0.6667, 0.1276], ["N", 0.3333, 1.0, 0.1276], ["N", 0.1667, 0.1667, 0.1276], ["N", 0.3333, 0.5, 0.1276], ["N", 0.5, 0.8333, 0.1276], ["N", 0.5, 0.3333, 0.1276], ["N", 0.6667, 0.6667, 0.1276], ["N", 0.8333, 1.0, 0.1276], ["N", 0.6667, 0.1667, 0.1276], ["N", 0.8333, 0.5, 0.1276], ["N", 0.0, 0.8333, 0.1276], ["N", 1.0, 0.3333, 0.1276], ["Ga", 0.1667, 0.6667, 0.1704], ["Ga", 0.3333, 1.0, 0.1704], ["Ga", 0.1667, 0.1667, 0.1704], ["Ga", 0.3333, 0.5, 0.1704], ["Ga", 0.5, 0.8333, 0.1704], ["Ga", 0.5, 0.3333, 0.1704], ["Ga", 0.6667, 0.6667, 0.1704], ["Ga", 0.8333, 1.0, 0.1704], ["Ga", 0.6667, 0.1667, 0.1704], ["Ga", 0.8333, 0.5, 0.1704], ["Ga", 0.0, 0.8333, 0.1704], ["Ga", 1.0, 0.3333, 0.1704], ["N", 0.0, 0.5, 0.1844], ["N", 0.1667, 0.8333, 0.1844], ["N", 0.0, 0.0, 0.1844], ["N", 0.1667, 0.3333, 0.1844], ["N", 0.3333, 0.6667, 0.1844], ["N", 0.3333, 0.1667, 0.1844], ["N", 0.5, 0.5, 0.1844], ["N", 0.6667, 0.8333, 0.1844], ["N", 0.5, 0.0, 0.1844], ["N", 0.6667, 0.3333, 0.1844], ["N", 0.8333, 0.6667, 0.1844], ["N", 0.8333, 0.1667, 0.1844], ["Ga", 0.0, 0.5, 0.2272], ["Ga", 0.1667, 0.8333, 0.2272], ["Ga", 0.0, 0.0, 0.2272], ["Ga", 0.1667, 0.3333, 0.2272], ["Ga", 0.3333, 0.6667, 0.2272], ["Ga", 0.3333, 0.1667, 0.2272], ["Ga", 0.5, 0.5, 0.2272], ["Ga", 0.6667, 0.8333, 0.2272], ["Ga", 0.5, 0.0, 0.2272], ["Ga", 0.6667, 0.3333, 0.2272], ["Ga", 0.8333, 0.6667, 0.2272], ["Ga", 0.8333, 0.1667, 0.2272], ["N", 0.1667, 0.6667, 0.2412], ["N", 0.3333, 1.0, 0.2412], ["N", 0.1667, 0.1667, 0.2412], ["N", 0.3333, 0.5, 0.2412], ["N", 0.5, 0.8333, 0.2412], ["N", 0.5, 0.3333, 0.2412], ["N", 0.6667, 0.6667, 0.2412], ["N", 0.8333, 1.0, 0.2412], ["N", 0.6667, 0.1667, 0.2412], ["N", 0.8333, 0.5, 0.2412], ["N", 0.0, 0.8333, 0.2412], ["N", 1.0, 0.3333, 0.2412], ["H", 0.3333, 1.0, 0.2635], ["H", 0.1667, 0.1667, 0.2635], ["H", 0.3333, 0.5, 0.2635], ["H", 0.5, 0.8333, 0.2635], ["H", 0.6667, 0.6667, 0.2635], ["H", 0.6667, 0.1667, 0.2635], ["H", 0.8333, 0.5, 0.2635], ["H", 0.0, 0.8333, 0.2635], ["H", 1.0, 0.3333, 0.2635], ["Ta", 0.3195, 0.3949, 0.7484], ["O", 0.9981, 0.9943, 0.6581], ["O", 0.0615, 0.7769, 0.8384], ["O", 0.616, 0.544, 0.7041], ["O", 0.702, 0.6343, 0.8113], ["Ta", 0.7264, 0.1441, 0.7399], ["O", 0.3334, 0.6627, 0.9595], ["O", 0.1337, 0.8124, 0.9604], ["O", 0.247, 0.3602, 0.8486], ["Ta", 0.5316, 0.8871, 0.6794], ["O", 0.7746, 0.8529, 0.9105], ["O", 0.802, 0.5985, 0.7554], ["O", 0.5484, 0.3032, 0.9116], ["O", 0.0314, 0.825, 0.904], ["Ta", 0.6971, 0.6605, 0.7381], ["O", 0.1539, 0.5448, 0.8368], ["O", 0.331, 0.1512, 0.6507], ["O", 0.6411, 0.3316, 0.9604], ["O", 0.0179, 0.7127, 0.7058], ["O", 0.6696, 0.0333, 0.7021], ["O", 0.3809, 0.9098, 0.7011], ["O", 0.3226, 0.408, 0.704], ["O", 0.6679, 0.311, 0.6512], ["Ta", 0.584, 0.3877, 0.6821], ["O", 0.4725, 0.3182, 0.8268], ["O", 0.9862, 0.0019, 0.9603], ["O", 0.5158, 0.484, 0.7544], ["O", 0.5463, 0.5273, 0.9575], ["Ta", 0.0118, 0.6862, 0.9327], ["Pr", 0.0769, 0.1911, 0.6904], ["Ta", 0.3036, 0.5181, 0.8223], ["Ta", 0.4468, 0.1457, 0.9388], ["O", 0.4624, 0.7189, 0.7037], ["Ta", 0.1498, 0.0277, 0.8886], ["O", 0.3597, 0.69, 0.6529], ["Ta", 0.7494, 0.9572, 0.8775], ["O", 0.8231, 0.1436, 0.9625], ["O", 0.8422, 0.1827, 0.6514], ["Pr", 0.5203, 0.6993, 0.9217], ["O", 0.8586, 0.6916, 0.6542], ["Pr", 0.3797, 0.7893, 0.7508], ["O", 0.7676, 0.4262, 0.6968], ["Pr", 0.9616, 0.525, 0.7353], ["O", 0.2654, 0.0879, 0.8568], ["O", 0.1581, 0.5566, 0.7011], ["Pr", 0.0391, 0.2683, 0.8733], ["O", 0.8359, 0.8091, 0.7113], ["Pr", 0.6412, 0.3899, 0.7939], ["O", 0.3524, 0.2004, 0.7685], ["Ta", 0.6692, 0.4855, 0.9336], ["Ta", 0.2113, 0.0428, 0.7492], ["O", 0.0813, 0.9902, 0.7775], ["O", 0.1669, 0.8686, 0.6562], ["O", 0.5666, 0.0143, 0.7574], ["O", 0.0565, 0.6156, 0.7824], ["Pr", 0.2077, 0.1612, 0.8136], ["Ta", 0.2974, 0.5497, 0.6838], ["O", 0.28, 0.3915, 0.7922], ["Ta", 0.033, 0.6142, 0.8223], ["O", 0.1449, 0.3618, 0.9603], ["O", 0.6449, 0.8645, 0.6524], ["Pr", 0.4348, 0.3596, 0.8723], ["Ta", 0.8237, 0.1361, 0.8082], ["O", 0.494, 0.0286, 0.9592], ["O", 0.4712, 0.993, 0.6524], ["O", 0.871, 0.1129, 0.9073], ["O", 0.461, 0.2104, 0.6986], ["O", 0.8338, 0.6381, 0.9586], ["O", 0.3391, 0.185, 0.9627], ["O", 0.8012, 0.117, 0.8533], ["O", 0.9789, 0.4814, 0.6524], ["O", 0.7521, 0.2515, 0.8071], ["O", 0.4761, 0.5949, 0.8417], ["O", 0.7317, 0.3088, 0.749], ["O", 0.9842, 0.002, 0.8685], ["O", 0.2786, 0.5056, 0.9078], ["O", 0.31, 0.0336, 0.9124], ["O", 0.161, 0.2091, 0.7376], ["O", 0.6087, 0.5595, 0.9008], ["O", 0.5196, 0.4546, 0.6515], ["Ta", 0.8423, 0.3315, 0.6719], ["O", 0.1132, 0.6178, 0.9118], ["O", 0.9078, 0.2878, 0.7071], ["Ta", 0.8369, 0.0038, 0.9428], ["O", 0.2595, 0.9072, 0.7541], ["O", 0.2739, 0.5317, 0.7485], ["O", 0.8504, 0.511, 0.8339], ["Pr", 0.843, 0.6999, 0.8659], ["Ta", 0.3232, 0.0215, 0.6786], ["O", 0.6946, 0.9396, 0.8071], ["O", 0.1895, 0.2032, 0.9007], ["O", 0.6696, 0.8535, 0.9609], ["Ta", 0.6169, 0.7406, 0.8106], ["O", 0.1879, 0.387, 0.6556], ["O", 0.6465, 0.7558, 0.7658], ["O", 0.8358, 0.5502, 0.9095], ["O", 0.014, 0.5242, 0.9599], ["O", 0.5709, 0.8916, 0.8897], ["Ta", 0.9701, 0.8165, 0.6829], ["O", 0.0126, 0.2159, 0.8193], ["Ta", 0.18, 0.5214, 0.9393], ["O", 0.719, 0.813, 0.8501], ["O", 0.4168, 0.6882, 0.7988], ["O", 0.8594, 0.1434, 0.765], ["O", 0.1675, 0.0076, 0.704]]}, "structure_after_r2scan": {"lattice_angstrom": [[9.567, 5.524, 0.0], [-9.567, 5.524, 0.0], [0.0, 0.0, 45.722]], "sites_fractional": [["Ga", 0.9968, 0.4983, 0.6136], ["Ga", 0.1661, 0.8369, 0.6146], ["Ga", 0.9989, 0.998, 0.6167], ["Ga", 0.1723, 0.341, 0.6169], ["Ga", 0.3368, 0.6672, 0.6156], ["Ga", 0.3336, 0.1672, 0.6127], ["Ga", 0.5026, 0.4964, 0.6127], ["Ga", 0.6653, 0.8347, 0.6133], ["Ga", 0.4973, 0.9999, 0.6117], ["Ga", 0.6607, 0.3293, 0.611], ["Ga", 0.8339, 0.6682, 0.6136], ["Ga", 0.8351, 0.1647, 0.6118], ["N", 0.1669, 0.6672, 0.6021], ["N", 0.3309, 0.9991, 0.5987], ["N", 0.1645, 0.1691, 0.6019], ["N", 0.3368, 0.5019, 0.6005], ["N", 0.4976, 0.8326, 0.5991], ["N", 0.4978, 0.3301, 0.5974], ["N", 0.6671, 0.6681, 0.6002], ["N", 0.8353, 0.9982, 0.5998], ["N", 0.6669, 0.1642, 0.5987], ["N", 0.8306, 0.4995, 0.5996], ["N", 0.0008, 0.8354, 0.5998], ["N", 0.0043, 0.3354, 0.6], ["Ga", 0.1673, 0.6673, 0.558], ["Ga", 0.3327, 0.9998, 0.5566], ["Ga", 0.1656, 0.1672, 0.5582], ["Ga", 0.3332, 0.5, 0.5576], ["Ga", 0.4994, 0.8328, 0.5569], ["Ga", 0.4994, 0.3327, 0.5558], ["Ga", 0.6669, 0.667, 0.5572], ["Ga", 0.8343, 0.9993, 0.5571], ["Ga", 0.6666, 0.1659, 0.5563], ["Ga", 0.8333, 0.5005, 0.5568], ["Ga", 0.0005, 0.8345, 0.5573], ["Ga", 0.0016, 0.334, 0.5572], ["N", 0.0, 0.5, 0.5429], ["N", 0.1667, 0.8333, 0.5429], ["N", 0.0, 0.0, 0.5429], ["N", 0.1667, 0.3333, 0.5429], ["N", 0.3333, 0.6667, 0.5429], ["N", 0.3333, 0.1667, 0.5429], ["N", 0.5, 0.5, 0.5429], ["N", 0.6667, 0.8333, 0.5429], ["N", 0.5, 0.0, 0.5429], ["N", 0.6667, 0.3333, 0.5429], ["N", 0.8333, 0.6667, 0.5429], ["N", 0.8333, 0.1667, 0.5429], ["Ga", 0.0, 0.5, 0.5], ["Ga", 0.1667, 0.8333, 0.5], ["Ga", 0.0, 0.0, 0.5], ["Ga", 0.1667, 0.3333, 0.5], ["Ga", 0.3333, 0.6667, 0.5], ["Ga", 0.3333, 0.1667, 0.5], ["Ga", 0.5, 0.5, 0.5], ["Ga", 0.6667, 0.8333, 0.5], ["Ga", 0.5, 0.0, 0.5], ["Ga", 0.6667, 0.3333, 0.5], ["Ga", 0.8333, 0.6667, 0.5], ["Ga", 0.8333, 0.1667, 0.5], ["N", 0.1667, 0.6667, 0.486], ["N", 0.3333, 1.0, 0.486], ["N", 0.1667, 0.1667, 0.486], ["N", 0.3333, 0.5, 0.486], ["N", 0.5, 0.8333, 0.486], ["N", 0.5, 0.3333, 0.486], ["N", 0.6667, 0.6667, 0.486], ["N", 0.8333, 1.0, 0.486], ["N", 0.6667, 0.1667, 0.486], ["N", 0.8333, 0.5, 0.486], ["N", 0.0, 0.8333, 0.486], ["N", 1.0, 0.3333, 0.486], ["Ga", 0.1667, 0.6667, 0.4432], ["Ga", 0.3333, 1.0, 0.4432], ["Ga", 0.1667, 0.1667, 0.4432], ["Ga", 0.3333, 0.5, 0.4432], ["Ga", 0.5, 0.8333, 0.4432], ["Ga", 0.5, 0.3333, 0.4432], ["Ga", 0.6667, 0.6667, 0.4432], ["Ga", 0.8333, 1.0, 0.4432], ["Ga", 0.6667, 0.1667, 0.4432], ["Ga", 0.8333, 0.5, 0.4432], ["Ga", 0.0, 0.8333, 0.4432], ["Ga", 1.0, 0.3333, 0.4432], ["N", 0.0, 0.5, 0.4292], ["N", 0.1667, 0.8333, 0.4292], ["N", 0.0, 0.0, 0.4292], ["N", 0.1667, 0.3333, 0.4292], ["N", 0.3333, 0.6667, 0.4292], ["N", 0.3333, 0.1667, 0.4292], ["N", 0.5, 0.5, 0.4292], ["N", 0.6667, 0.8333, 0.4292], ["N", 0.5, 0.0, 0.4292], ["N", 0.6667, 0.3333, 0.4292], ["N", 0.8333, 0.6667, 0.4292], ["N", 0.8333, 0.1667, 0.4292], ["Ga", 0.0, 0.5, 0.3864], ["Ga", 0.1667, 0.8333, 0.3864], ["Ga", 0.0, 0.0, 0.3864], ["Ga", 0.1667, 0.3333, 0.3864], ["Ga", 0.3333, 0.6667, 0.3864], ["Ga", 0.3333, 0.1667, 0.3864], ["Ga", 0.5, 0.5, 0.3864], ["Ga", 0.6667, 0.8333, 0.3864], ["Ga", 0.5, 0.0, 0.3864], ["Ga", 0.6667, 0.3333, 0.3864], ["Ga", 0.8333, 0.6667, 0.3864], ["Ga", 0.8333, 0.1667, 0.3864], ["N", 0.1667, 0.6667, 0.3724], ["N", 0.3333, 1.0, 0.3724], ["N", 0.1667, 0.1667, 0.3724], ["N", 0.3333, 0.5, 0.3724], ["N", 0.5, 0.8333, 0.3724], ["N", 0.5, 0.3333, 0.3724], ["N", 0.6667, 0.6667, 0.3724], ["N", 0.8333, 1.0, 0.3724], ["N", 0.6667, 0.1667, 0.3724], ["N", 0.8333, 0.5, 0.3724], ["N", 0.0, 0.8333, 0.3724], ["N", 1.0, 0.3333, 0.3724], ["H", 0.3333, 1.0, 0.3501], ["H", 0.1667, 0.1667, 0.3501], ["H", 0.3333, 0.5, 0.3501], ["H", 0.5, 0.8333, 0.3501], ["H", 0.6667, 0.6667, 0.3501], ["H", 0.6667, 0.1667, 0.3501], ["H", 0.8333, 0.5, 0.3501], ["H", 0.0, 0.8333, 0.3501], ["H", 1.0, 0.3333, 0.3501], ["Ga", 0.9995, 0.4998, 0.9997], ["Ga", 0.1646, 0.8313, 0.9992], ["Ga", 0.0004, 0.9995, 0.0011], ["Ga", 0.1638, 0.3337, 0.9995], ["Ga", 0.3347, 0.6671, 0.0008], ["Ga", 0.3325, 0.1686, 0.0021], ["Ga", 0.5061, 0.5015, 0.9978], ["Ga", 0.6672, 0.8354, 0.0012], ["Ga", 0.4999, 0.0024, 0.9993], ["Ga", 0.6657, 0.3327, 0.9999], ["Ga", 0.8342, 0.6645, 0.9983], ["Ga", 0.8328, 0.1669, 0.0013], ["N", 0.1682, 0.6667, 0.014], ["N", 0.3306, 0.9983, 0.0137], ["N", 0.1651, 0.1684, 0.014], ["N", 0.3374, 0.4997, 0.0128], ["N", 0.4992, 0.8353, 0.0136], ["N", 0.5011, 0.3361, 0.0143], ["N", 0.6697, 0.6683, 0.0132], ["N", 0.8341, 1.0, 0.0152], ["N", 0.6656, 0.1671, 0.0141], ["N", 0.8329, 0.499, 0.0137], ["N", 0.9983, 0.8312, 0.0136], ["N", 0.9989, 0.3343, 0.0144], ["Ga", 0.1667, 0.6667, 0.0566], ["Ga", 0.3328, 0.999, 0.0565], ["Ga", 0.1661, 0.1672, 0.0568], ["Ga", 0.3345, 0.4996, 0.0561], ["Ga", 0.4998, 0.834, 0.0567], ["Ga", 0.5008, 0.3347, 0.0567], ["Ga", 0.6674, 0.6665, 0.0562], ["Ga", 0.8335, 0.0, 0.0572], ["Ga", 0.6664, 0.1669, 0.0567], ["Ga", 0.8334, 0.4999, 0.0564], ["Ga", 0.9994, 0.8325, 0.0564], ["Ga", 0.9999, 0.3338, 0.0568], ["N", 0.0, 0.5, 0.0708], ["N", 0.1667, 0.8333, 0.0708], ["N", 0.0, 0.0, 0.0708], ["N", 0.1667, 0.3333, 0.0708], ["N", 0.3333, 0.6667, 0.0708], ["N", 0.3333, 0.1667, 0.0708], ["N", 0.5, 0.5, 0.0708], ["N", 0.6667, 0.8333, 0.0708], ["N", 0.5, 0.0, 0.0708], ["N", 0.6667, 0.3333, 0.0708], ["N", 0.8333, 0.6667, 0.0708], ["N", 0.8333, 0.1667, 0.0708], ["Ga", 0.0, 0.5, 0.1136], ["Ga", 0.1667, 0.8333, 0.1136], ["Ga", 0.0, 0.0, 0.1136], ["Ga", 0.1667, 0.3333, 0.1136], ["Ga", 0.3333, 0.6667, 0.1136], ["Ga", 0.3333, 0.1667, 0.1136], ["Ga", 0.5, 0.5, 0.1136], ["Ga", 0.6667, 0.8333, 0.1136], ["Ga", 0.5, 0.0, 0.1136], ["Ga", 0.6667, 0.3333, 0.1136], ["Ga", 0.8333, 0.6667, 0.1136], ["Ga", 0.8333, 0.1667, 0.1136], ["N", 0.1667, 0.6667, 0.1276], ["N", 0.3333, 1.0, 0.1276], ["N", 0.1667, 0.1667, 0.1276], ["N", 0.3333, 0.5, 0.1276], ["N", 0.5, 0.8333, 0.1276], ["N", 0.5, 0.3333, 0.1276], ["N", 0.6667, 0.6667, 0.1276], ["N", 0.8333, 1.0, 0.1276], ["N", 0.6667, 0.1667, 0.1276], ["N", 0.8333, 0.5, 0.1276], ["N", 0.0, 0.8333, 0.1276], ["N", 1.0, 0.3333, 0.1276], ["Ga", 0.1667, 0.6667, 0.1704], ["Ga", 0.3333, 1.0, 0.1704], ["Ga", 0.1667, 0.1667, 0.1704], ["Ga", 0.3333, 0.5, 0.1704], ["Ga", 0.5, 0.8333, 0.1704], ["Ga", 0.5, 0.3333, 0.1704], ["Ga", 0.6667, 0.6667, 0.1704], ["Ga", 0.8333, 1.0, 0.1704], ["Ga", 0.6667, 0.1667, 0.1704], ["Ga", 0.8333, 0.5, 0.1704], ["Ga", 0.0, 0.8333, 0.1704], ["Ga", 1.0, 0.3333, 0.1704], ["N", 0.0, 0.5, 0.1844], ["N", 0.1667, 0.8333, 0.1844], ["N", 0.0, 0.0, 0.1844], ["N", 0.1667, 0.3333, 0.1844], ["N", 0.3333, 0.6667, 0.1844], ["N", 0.3333, 0.1667, 0.1844], ["N", 0.5, 0.5, 0.1844], ["N", 0.6667, 0.8333, 0.1844], ["N", 0.5, 0.0, 0.1844], ["N", 0.6667, 0.3333, 0.1844], ["N", 0.8333, 0.6667, 0.1844], ["N", 0.8333, 0.1667, 0.1844], ["Ga", 0.0, 0.5, 0.2272], ["Ga", 0.1667, 0.8333, 0.2272], ["Ga", 0.0, 0.0, 0.2272], ["Ga", 0.1667, 0.3333, 0.2272], ["Ga", 0.3333, 0.6667, 0.2272], ["Ga", 0.3333, 0.1667, 0.2272], ["Ga", 0.5, 0.5, 0.2272], ["Ga", 0.6667, 0.8333, 0.2272], ["Ga", 0.5, 0.0, 0.2272], ["Ga", 0.6667, 0.3333, 0.2272], ["Ga", 0.8333, 0.6667, 0.2272], ["Ga", 0.8333, 0.1667, 0.2272], ["N", 0.1667, 0.6667, 0.2412], ["N", 0.3333, 1.0, 0.2412], ["N", 0.1667, 0.1667, 0.2412], ["N", 0.3333, 0.5, 0.2412], ["N", 0.5, 0.8333, 0.2412], ["N", 0.5, 0.3333, 0.2412], ["N", 0.6667, 0.6667, 0.2412], ["N", 0.8333, 1.0, 0.2412], ["N", 0.6667, 0.1667, 0.2412], ["N", 0.8333, 0.5, 0.2412], ["N", 0.0, 0.8333, 0.2412], ["N", 1.0, 0.3333, 0.2412], ["H", 0.3333, 1.0, 0.2635], ["H", 0.1667, 0.1667, 0.2635], ["H", 0.3333, 0.5, 0.2635], ["H", 0.5, 0.8333, 0.2635], ["H", 0.6667, 0.6667, 0.2635], ["H", 0.6667, 0.1667, 0.2635], ["H", 0.8333, 0.5, 0.2635], ["H", 0.0, 0.8333, 0.2635], ["H", 1.0, 0.3333, 0.2635], ["Ta", 0.345, 0.3658, 0.7444], ["O", 0.9951, 0.9915, 0.6576], ["O", 0.0797, 0.7685, 0.834], ["O", 0.6371, 0.553, 0.7011], ["O", 0.7138, 0.6198, 0.8118], ["Ta", 0.7144, 0.1239, 0.7402], ["O", 0.3369, 0.6571, 0.9591], ["O", 0.1316, 0.8044, 0.9596], ["O", 0.2495, 0.3451, 0.8444], ["Ta", 0.5275, 0.8732, 0.6788], ["O", 0.7772, 0.8408, 0.9114], ["O", 0.8212, 0.5909, 0.7549], ["O", 0.5486, 0.2973, 0.9104], ["O", 0.042, 0.8125, 0.9016], ["Ta", 0.7156, 0.6508, 0.7365], ["O", 0.1569, 0.5307, 0.8329], ["O", 0.3527, 0.161, 0.6522], ["O", 0.6412, 0.3267, 0.9595], ["O", 0.0115, 0.6862, 0.7026], ["O", 0.6624, 0.0233, 0.7016], ["O", 0.3721, 0.8911, 0.7004], ["O", 0.3704, 0.3874, 0.6997], ["O", 0.6471, 0.2996, 0.6513], ["Ta", 0.5528, 0.3727, 0.6825], ["O", 0.4762, 0.3063, 0.8247], ["O", 0.9867, 0.9971, 0.9604], ["O", 0.5393, 0.4516, 0.7521], ["O", 0.5512, 0.5248, 0.9574], ["Ta", 0.0124, 0.6758, 0.9316], ["Pr", 0.0419, 0.1777, 0.6877], ["Ta", 0.3039, 0.5013, 0.8176], ["Ta", 0.4503, 0.142, 0.9384], ["O", 0.47, 0.7169, 0.7053], ["Ta", 0.1596, 0.0157, 0.8866], ["O", 0.3625, 0.6705, 0.6561], ["Ta", 0.752, 0.935, 0.8769], ["O", 0.8266, 0.1404, 0.9618], ["O", 0.8357, 0.1738, 0.6521], ["Pr", 0.5237, 0.6912, 0.9223], ["O", 0.8602, 0.691, 0.6532], ["Pr", 0.3647, 0.7677, 0.7503], ["O", 0.7343, 0.3938, 0.6987], ["Pr", 0.9546, 0.4999, 0.7327], ["O", 0.2703, 0.0715, 0.8544], ["O", 0.1546, 0.522, 0.7017], ["Pr", 0.0389, 0.241, 0.8694], ["O", 0.8558, 0.8102, 0.7128], ["Pr", 0.6586, 0.3824, 0.7933], ["O", 0.3481, 0.1886, 0.7653], ["Ta", 0.6691, 0.4802, 0.9318], ["Ta", 0.2006, 0.0266, 0.7469], ["O", 0.0762, 0.9833, 0.7761], ["O", 0.1652, 0.8682, 0.6551], ["O", 0.5585, 0.9875, 0.758], ["O", 0.0968, 0.6094, 0.776], ["Pr", 0.224, 0.1557, 0.8112], ["Ta", 0.3127, 0.5327, 0.6893], ["O", 0.2825, 0.3813, 0.7861], ["Ta", 0.0523, 0.6097, 0.8158], ["O", 0.1476, 0.3551, 0.9602], ["O", 0.6473, 0.8589, 0.6524], ["Pr", 0.4356, 0.354, 0.8705], ["Ta", 0.8276, 0.1148, 0.8066], ["O", 0.496, 0.0255, 0.9594], ["O", 0.466, 0.9799, 0.6522], ["O", 0.8756, 0.0995, 0.9058], ["O", 0.4506, 0.1851, 0.7019], ["O", 0.8353, 0.6305, 0.9576], ["O", 0.3411, 0.1803, 0.9621], ["O", 0.8054, 0.093, 0.8516], ["O", 0.9571, 0.4683, 0.6536], ["O", 0.763, 0.2354, 0.807], ["O", 0.4761, 0.5755, 0.8379], ["O", 0.7305, 0.2921, 0.7512], ["O", 0.9864, 0.9806, 0.8676], ["O", 0.2896, 0.5006, 0.9082], ["O", 0.3142, 0.0256, 0.9121], ["O", 0.1715, 0.1973, 0.7313], ["O", 0.6015, 0.5481, 0.9001], ["O", 0.5202, 0.4586, 0.6506], ["Ta", 0.8169, 0.317, 0.6719], ["O", 0.1133, 0.6042, 0.9112], ["O", 0.8901, 0.2742, 0.707], ["Ta", 0.8393, 0.9993, 0.9422], ["O", 0.2576, 0.8997, 0.7536], ["O", 0.3188, 0.5184, 0.7374], ["O", 0.8696, 0.506, 0.827], ["Pr", 0.865, 0.6938, 0.861], ["Ta", 0.3279, 0.0143, 0.6791], ["O", 0.697, 0.9173, 0.806], ["O", 0.1966, 0.1937, 0.8972], ["O", 0.6698, 0.8508, 0.9608], ["Ta", 0.6211, 0.7204, 0.8093], ["O", 0.1899, 0.3701, 0.6578], ["O", 0.6502, 0.7263, 0.7654], ["O", 0.8362, 0.5461, 0.9076], ["O", 0.0175, 0.5177, 0.9595], ["O", 0.5737, 0.8743, 0.8887], ["Ta", 0.9783, 0.8071, 0.6822], ["O", 0.0174, 0.1927, 0.8167], ["Ta", 0.1851, 0.5141, 0.9385], ["O", 0.7216, 0.7908, 0.8498], ["O", 0.4192, 0.6728, 0.7955], ["O", 0.8521, 0.1188, 0.7629], ["O", 0.1609, 0.9807, 0.7027]]}, "definitions": "The barrier for holes is the channel's valence edge less the insulator's, and that for electrons is the insulator's conduction edge less the channel's. By our own rule, the glass's valence edge passes over one filled level for every 20 anions, which in oxides usually puts it 0.2 to 0.7 eV under the highest, and with nitrogen can put it further. Its conduction edge passes over up to as many empty levels that are spread over fewer than ten atoms.", "run_times": ["r²SCAN and HSE06 on the channel's crystal in our DFT code (4 atoms): 11 s on 16 vCPUs (Intel Xeon).", "melt, quench and vibrations of the glass with PET-MAD, 6 runs (96 atoms): 1,158 to 1,336 s each on 4 vCPUs (Intel Xeon).", "r²SCAN relaxation of the glass in our DFT code, 6 runs (96 atoms): 269 to 815 s each on 16 vCPUs (Intel Xeon).", "levels of the glass in our DFT code, once with HSE06 and twice with dielectric-dependent PBE0, 6 runs (96 atoms): 263 to 403 s each on 16 vCPUs (Intel Xeon).", "melt and quench of the insulator on the channel with PET-MAD, 10 runs (273 atoms): 866 to 1,313 s each on 16 vCPUs (AMD EPYC, Intel Xeon).", "r²SCAN relaxation of the stack in our DFT code, 10 runs (363 atoms): 395 to 1,153 s each on 16 vCPUs (Intel Xeon)."]}